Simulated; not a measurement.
{"formula": "AgInSiSe4", "space_group": "I-4", "property": "surface energy and band edges", "of": {"face": "(1 1 2)", "terminations": ["half a plane of Se, with 2 Se at 0.38 Å and AgInSi at 1.01 Å beneath it as cut", "half a plane of Se, with AgInSi at 2.28 Å beneath it as cut"]}, "method": {"name": "r²SCAN+rVV10 on a slab", "program": "dft"}, "notes": ["The cut leaves half of one plane on each side, and a face that ends in a whole plane can have very different values.", "The cut breaks 3.7 Ag–Se (2.66 Å) and 3.7 In–Se (2.61 Å) bonds per nm², for the two new faces together.", "The slab's two sides differ, so its energy and stress are their means, and any pair of numbers is in the order of the terminations.", "The slab is bare and stoichiometric. A learned potential (PET-OMat) chose its cut.", "The remaining notes are on the crystal's structure and ground state.", "r²SCAN+rVV10 puts Cu's and Ag's filled d levels too high, so such a compound's gap is typically 0.6 to 1.1 eV too narrow, and can close."], "caution": "Some of these results are doubtful; see the notes after them.", "structure": {"cell": {"a": 5.755, "c": 10.716}, "sites": [["Ag", "2a", 0, 0, 0], ["In", "2c", 0, 0.5, 0.25], ["Si", "2b", 0, 0, 0.5], ["Se", "8g", 0.1952, 0.2497, 0.6287]], "relaxed_in": "r²SCAN+rVV10", "starting_structure": "a calculated one, made by putting other elements into a structure from the Materials Project or the Crystallography Open Database and relaxing it with the learned potential PET-OMat", "slab": {"atoms": 42, "thickness_A": 19.4, "surface_cell": {"a": 6.73, "b": 8.14, "gamma": 90.0}}}, "values": {"mean_surface_energy_J_per_m2": null, "ionisation_energy_eV": null, "electron_affinity_eV": null}, "ground_state": {"method": "r²SCAN+rVV10", "program": "dft", "energy_above_hull_meV_per_atom": 0, "magnetic_order": "none"}, "notes_on_the_results": {"notes": ["As cut, the slab has an electric field inside, from a polar cut or from charge that passes between its sides, and it wasn't relaxed. Another termination of this face needn't have one. Such a field tilts a slab's levels, and makes its energy depend on its thickness. So its figures are unreliable, and none is given as a value."], "on_the_method": {"known_error": "None applies, since it gives no value."}}, "run_times": {"this_property": ["The learned potential PET-OMat, first guess at the structure, which DFT may not use (7 atoms): 7 s on 4 vCPUs (Intel Xeon).", "The learned potential PET-OMat, screening and relaxations of candidate slabs, 4 runs (at most 128 atoms): from 93 s (1 face) to 4.5 min (14 faces) on 16 vCPUs, summing to 9.3 min.", "r²SCAN+rVV10 single point, 25 runs: from 12 s (14 atoms, 112 k-points) to 7.3 min (84 atoms, 45 k-points, cell with vacuum) on 16 vCPUs (AMD EPYC), summing to 45 min.", "r²SCAN+rVV10 single point, 5 runs: from 10 s (7 atoms, 54 k-points) to 31 s (14 atoms, 45 k-points) on 4 vCPUs, summing to 99 s.", "r²SCAN+rVV10 relaxation in a fixed cell, 5 runs (cell with vacuum): from 35 s (42 atoms, 4 k-points, 6 steps) to 8.0 min (84 atoms, 18 k-points, 10 steps) on 16 vCPUs (AMD EPYC), summing to 16 min.", "r²SCAN+rVV10 single point with band energies, 2 runs (cell with vacuum): 2.1 min (56 atoms, 16 k-points, bands at 20 k-points) and 12 min (84 atoms, 45 k-points, bands at 17 k-points) on 16 vCPUs (AMD EPYC).", "r²SCAN+rVV10 single point with band energies (7 atoms, 4×4×4 k-mesh, bands at 1 k-point): 7 s on 4 vCPUs (AMD EPYC).", "HSE06 single point with band energies (7 atoms, 4×4×4 k-mesh, bands at 1 k-point): 17 s on 16 vCPUs (AMD EPYC).", "HSE06 single point, 2 runs (cell with vacuum): 83 s (42 atoms, 4 k-points) and 8.0 min (56 atoms, 6 k-points) on 16 vCPUs (AMD EPYC).", "r²SCAN+rVV10 single point (7 atoms, 72 k-points): 8 s on 4 vCPUs (AMD EPYC 9R45).", "Together these used 25 vCPU-hours.", "These runs were for 6 cuts of its faces together."]}}